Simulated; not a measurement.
{"formula": "In2O3", "space_group": "Pbcn", "property": "point defect", "of": {"defect": "Mg on In's site"}, "method": {"name": "r²SCAN supercell at one k-point, searched from several starting structures in PBEsol, corrected for its size, and set against HSE06's band edges", "program": "VASP 6.6.1, with our DFT code for the band edges and the permittivity, and pydefect 0.10.1 for the correction", "known_error": "Twenty-four acceptors' levels were 0.26 eV from measured ones on average, and mostly too deep; formation energies were 0.5 eV off for Schottky and Frenkel pairs, nearly all in halides, and a like calculation of neutral oxygen vacancies was 0.8 eV off."}, "notes": ["Charges from +3 to −1 were calculated, in a supercell of 80 atoms whose images lie 11.0 Å apart. There, at one mean-value k-point, away from Γ, VASP relaxed 16 defect structures with PBEsol, and then, with r²SCAN, the best at each charge that the defect held. A relaxation stops, often at its first step in the second functional, once it is predicted to gain under 4 meV more in the first or 8 meV in the second, and that gain is counted. One that runs out of steps may have up to 50 meV left. The size correction (after Kumagai and Oba) uses a static permittivity of 12.1 to 15.0 by axis.", "O₂ is taken as no richer than at 1000 K and 1 bar, and all else is at 0 K.", "The remaining notes are on the crystal's structure and ground state.", "The gap of an oxide of Zn, Cd, In or tetravalent Sn in r²SCAN is often half the real one."], "caution": "The crystal's structure or ground state is in some doubt; see the notes after the results.", "values": {"host_band_gap_eV": 2.48, "stable_charges": [1, -1], "transition_levels": [{"charges": "+1/-1", "above_valence_band_eV": 1.1, "below_conduction_band_eV": 1.38}], "formation_energy_with_fermi_level_at_valence_band_top_eV": {"+3": 1.56, "+2": 1.01, "+1": 0.73, "0": 1.93, "-1": 2.93}, "formation_energy_with_fermi_level_in_mid_gap_eV": 1.69, "growth_for_these_energies": {"favours_the_defect": "most", "chemical_potentials_from_elements_at_0_K_eV": {"Mg": -4.85, "In": -2.88}, "in_equilibrium_with": ["O₂ gas at 1000 K and 1 bar", "solid MgO from the Materials Project"]}}, "structure": {"cell": {"a": 7.974, "b": 5.516, "c": 5.611}, "sites": [["In", "8d", 0.1146, 0.2475, 0.0288], ["O", "4c", 0, 0.9573, 0.25], ["O", "8d", 0.1508, 0.3903, 0.3955]], "relaxed_in": "r²SCAN", "starting_structure": "a calculated one from the Materials Project"}, "ground_state": {"method": "r²SCAN", "program": "our DFT code", "energy_above_hull_meV_per_atom": 39, "magnetic_order": "none"}, "notes_on_the_results": {"notes": ["Aligned by the mean electrostatic potential, HSE06's valence-band top lies 0.74 eV below r²SCAN's, and its conduction-band bottom 0.15 eV above r²SCAN's, whose gap is 1.59 eV with the supercell's settings. Unless it is said below, a deep level stays put while those edges move, so its depth changes by that edge's shift.", "The level (+1/−1) takes more than one electron at once (negative U), and there the charge 0 lies 0.10 eV higher.", "At a charge of −1, it has 6 O at 2.06 to 2.26 Å, where In had 6 O at 2.14 to 2.30 Å. At a charge of +1, it has 6 O at 2.03 to 2.16 Å, where In had 6 O at 2.14 to 2.30 Å, and lies 0.3 Å off the site, and one O atom has moved 0.8 Å off its site, and two O have formed a bond of 1.53 Å.", "The following capture's numbers are only for information, and aren't settled, since its level may in truth be shallow. At a charge of 0 the defect can capture an electron from the conduction-band bottom, which frees 1.48 eV. The atoms then move, by 1.9 amu^½ Å in mass-weighted distance, and give 0.70 eV to phonons, so the emission peaks at 0.78 eV. Of that relaxation, 0.26 eV is the correction for the cell's size, mostly for the ions' polarisation beyond it. The motion and its forces are only those within the cell. By the forces that set off that motion, the phonons' mean energy is 49 meV, and so the Huang–Rhys factor is 14. That makes the band 0.44 eV wide at half its height in the cold, and 0.51 eV at 300 K. The two states' parabolas cross 0.21 eV up, which is the classical barrier to capture without light. Any error in HSE06's gap passes into these energies. This capture is at the level (0/−1), 1.00 eV above the valence-band top and 1.48 eV below the conduction-band bottom. That isn't among the levels above, since the state at a charge of 0 misses being stable by 0.10 eV where it comes nearest. In that state, with one unpaired electron and 69% of the atoms' spin on two O, it has 6 O at 2.10 to 2.21 Å, where In had 6 O at 2.14 to 2.30 Å.", "At a charge of +3 and +2, where it isn't stable, the last carriers may be the band's own, which only so small a cell holds near the defect. This Mg has no valence electron left to give once the defect's charge is −1, so at +1 the further holes are on the host's atoms. Only the nearest neighbours are listed, so longer bonds may be left out. HSE06 often makes so wide a gap too narrow, by a few tenths of an eV or, in the widest, by over 2 eV, so levels may lie further from one edge or both than is given, and one just inside the true gap may be missed. The edges' error also passes into the formation energies of charged states, and of those with a shallow or localised carrier.", "The remaining notes are on the crystal's structure and ground state.", "The crystal lies 39 meV per atom above another structure of this formula, a measured one (COD 2310009) in space group Ia-3."]}, "run_times": {"this_property": ["Our DFT code, r²SCAN single point (20 atoms, 36 k-points): 10 s on 4 vCPUs (AMD EPYC).", "Our DFT code, HSE06 single point with band energies (20 atoms, 32 k-points, bands at 2 k-points): 2.6 min on 16 vCPUs (Intel Xeon).", "Our DFT code, r²SCAN single point with band energies (20 atoms, 90 k-points, bands at 4 k-points): 10 s on 4 vCPUs (AMD EPYC).", "Our DFT code, r²SCAN DFPT Γ-point phonons, permittivity and Born charges with their ground state (20 atoms, 72 k-points, further k-points of its own for the field's response): 2.3 min on 16 vCPUs (AMD EPYC).", "pydefect, finite-size charge corrections, 27 runs: 2 to 4 s each on 4 vCPUs (AMD EPYC), summing to 65 s.", "Its runs, timed or not, include those on the perfect crystal, and any on an element, but not those behind its hull of competing phases."]}}